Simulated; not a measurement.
{"formula": "CaScAuSn", "space_group": "F-43m", "property": "relaxed structure and formation energy", "method": {"name": "r²SCAN", "program": "dft", "known_error": "On alloys and other crystals with few anions or none in our tests, it missed measured formation enthalpies by 0.05 eV per atom and volumes by 1.5% on average. Its competing phases and elements may have used any of our builds. Put on one zero, their energies agreed within 0.13 meV per atom in nine of ten, but about one magnetic run in fifty ended in another state."}, "notes": ["A learned potential took the relaxation's first steps, and DFT finished it. No distortion of lower symmetry was looked for, except any that an order of spins or orbitals brings, so the crystal may be unstable against one.", "The values with spin–orbit coupling rest on a further run, with no atom moved. All the others leave it out.", "The hull is built from a list of measured and predicted phases of these elements, in the same method. Most of those were relaxed by a learned potential and then loosely by DFT, which in a few left the potential's cell as it was.", "In our tests the cohesive energies of 22 transition metals missed by 0.4 eV per atom on average, and a compound carries its elements' errors in proportion.", "The states at the Fermi level are averaged over about 0.1 eV.", "Our list of phases has no other structure of this formula, so none was compared.", "r²SCAN puts grey tin, the reference for Sn, about 0.1 eV per atom too far below white tin, the metal (against the real difference in Mehl et al., arXiv:2010.07168). So a metal's formation energy can be about 0.1 eV too high for each Sn atom, as our fit to measured intermetallics also finds, with a wide scatter. That changes its energy above the hull only where elemental Sn is a competing phase."], "structure": {"cell": {"a": 7.186}, "sites": [["Ca", "4a", 0, 0, 0], ["Sc", "4b", 0.5, 0.5, 0.5], ["Au", "4c", 0.25, 0.25, 0.25], ["Sn", "4d", 0.75, 0.75, 0.75]], "relaxed_in": "r²SCAN", "before_relaxation": {"source": "a calculated one from the Alexandria database", "space_group": "F-43m", "cell": {"a": 7.219}, "sites": [["Ca", "4a", 0, 0, 0], ["Sc", "4b", 0.5, 0.5, 0.5], ["Au", "4c", 0.25, 0.25, 0.25], ["Sn", "4d", 0.75, 0.75, 0.75]]}}, "values": {"formation_energy_eV_per_atom": -0.705, "energy_above_hull_meV_per_atom": 120, "cohesive_energy_eV_per_atom": 3.9, "band_gap_eV": 0.0, "states_at_fermi_level_per_eV_per_atom": 0.46, "unenhanced_sommerfeld_coefficient_mJ_per_K2_per_mol_of_atoms": 1.08, "density_g_per_cm3": 7.17, "volume_Å3_per_atom": 23.19, "magnetic_order": "none", "formation_energy_with_spin_orbit_eV_per_atom": -0.707, "band_gap_with_spin_orbit_eV": 0.0, "states_at_fermi_level_with_spin_orbit_per_eV_per_atom": 0.45, "dimensions_of_bonding": 3, "is_polar": false, "nearest_neighbours_Å": {"Ca–Au": 3.11, "Ca–Sn": 3.11, "Sc–Au": 3.11}, "neighbours": {"Ca": "4 Sn at 3.11 Å, 4 Au at 3.11 Å and 6 Sc at 3.59 Å", "Sc": "4 Au at 3.11 Å, 4 Sn at 3.11 Å and 6 Ca at 3.59 Å", "Au": "4 Ca at 3.11 Å, 4 Sc at 3.11 Å and 6 Sn at 3.59 Å", "Sn": "4 Ca at 3.11 Å, 4 Sc at 3.11 Å and 6 Au at 3.59 Å"}, "lowest_mixture_of_other_formulas": [{"formula": "Ca4ScSn3", "space_group": "I4/mcm", "share_of_atoms": 0.4, "formation_energy_eV_per_atom": -0.779, "structure_is_by_analogy": true}, {"formula": "ScAuSn", "space_group": "F-43m", "share_of_atoms": 0.3, "formation_energy_eV_per_atom": -0.852, "structure_is_from": "the Materials Project"}, {"formula": "ScAu", "space_group": "Cmcm", "share_of_atoms": 0.2, "formation_energy_eV_per_atom": -0.86, "structure_is_by_analogy": true}, {"formula": "CaAu", "space_group": "P2_1/m", "share_of_atoms": 0.1, "formation_energy_eV_per_atom": -0.853, "structure_is_by_analogy": true}], "energy_above_that_mixture_meV_per_atom": 120}, "notes_on_the_results": {"notes": ["The formation energy is relative to fcc Ca, hcp Sc (ferromagnetic in r²SCAN, unlike the real metal; the moments lower that metal by about 40 meV per Sc atom), fcc Au and grey Sn.", "The ScAu in the mixture lies 5 meV per atom below a measured form, which is in space group Pm-3m (COD 1510291).", "No lower state came from starting with parallel or opposed spins."]}, "run_times": {"relaxation_and_ground_state": ["The learned potential PET-MAD, first guess at the structure, which DFT may not use (4 atoms): 9 s on 4 vCPUs (Intel Xeon).", "r²SCAN single point, 9 runs: from 6 s (4 atoms, 7×7×7 k-mesh, light settings) to 28 s (8 atoms, 216 k-points, spin-polarised, light settings) on 4 vCPUs (AMD EPYC), summing to 1.7 min.", "r²SCAN relaxation, 2 runs (4 atoms, 4 steps): 9 s (432 k-points) and 20 s (13×13×13 k-mesh) on 4 vCPUs (AMD EPYC).", "r²SCAN single point with band energies (4 atoms, 8×8×8 k-mesh, bands at 96 k-points): 12 s on 4 vCPUs (AMD EPYC).", "r²SCAN single point with density of states (4 atoms, 12×12×12 k-mesh): 12 s on 4 vCPUs (AMD EPYC).", "r²SCAN+SOC single point with density of states (4 atoms, 12×12×12 k-mesh): 12 s on 16 vCPUs (AMD EPYC).", "Together these used 14 vCPU-minutes."]}}